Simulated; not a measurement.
{"formula": "CoTaNbO6", "space_group": "P4_2nm", "property": "effective masses", "method": {"name": "r²SCAN+U without spin–orbit coupling or phonons, as the bare bands' conductivity masses, averaged over each edge's carriers at 300 K", "program": "The DFT code and BoltzTraP2 26.3.1"}, "notes": ["A carrier's mass is the harmonic mean over directions.", "The distance to the next band is the least at one k-point, among the states within 0.1 eV of the edge.", "The masses are averaged over magnetic domains.", "Spin–orbit coupling on its heavy atoms can change the masses markedly.", "The moments are held in their order, which a real crystal may have lost at 300 K. Another order, even of nearly the same energy, can halve or double a heavy mass.", "These masses can depend strongly on the U, and with the same U two codes differed by a quarter in one of our tests. Real carriers in such a crystal may hop as small polarons, which are left out.", "The remaining notes are on the crystal's structure and ground state.", "In our tests on oxides, the gap in r²SCAN with a U missed measured ones by 0.5 eV on average, and was about as often too wide as too narrow.", "r²SCAN+U can choose the wrong magnetic order, or give one to a crystal that really has none."], "caution": "Some of these results are doubtful; see the notes after them.", "values": {"electron_mass_mₑ": 2.3, "electron_masses_by_direction_mₑ": {"in the ab plane": 5.0, "along c": 1.1}, "electron_density_of_states_mass_mₑ": 4.9, "effective_density_of_conduction_states_at_300_K_per_cm3": 2.7e+20, "distance_to_the_next_conduction_band_of_its_spin_eV": 0.01, "hole_mass_mₑ": 5.4, "hole_masses_by_direction_mₑ": {"in the ab plane": 4.3, "along c": 11}, "hole_density_of_states_mass_mₑ": 6.6, "effective_density_of_valence_states_at_300_K_per_cm3": 4.3e+20, "distance_to_the_next_valence_band_of_its_spin_eV": 0.0}, "structure": {"cell": {"a": 4.751, "c": 9.152}, "sites": [["Co", "2a", 0, 0, 0], ["Ta", "2a", 0, 0, 0.3314], ["Nb", "2a", 0, 0, 0.6694], ["O", "4c", 0.1889, 0.1889, 0.4997], ["O", "4c", 0.2042, 0.2042, 0.1765], ["O", "4c", 0.2047, 0.2047, 0.8236]], "relaxed_in": "r²SCAN+U (U = 2.3 eV on Co)", "starting_structure": "a calculated one from the Alexandria database"}, "ground_state": {"method": "r²SCAN+U", "program": "dft", "energy_above_hull_meV_per_atom": 12, "magnetic_order": "antiferromagnetic"}, "notes_on_the_results": {"notes": ["The magnetic cell is twice as large as the crystal's primitive cell. That folds the bands, so the next band can be the same one, brought from another wavevector."], "on_the_method": {"known_error": "We have no test on magnets or on bands as narrow as its holes', whose masses depend strongly on the functional and the U, and whose real carriers often hop as small polarons."}}, "run_times": {"this_property": ["r²SCAN+U single point with band energies, 8 runs (36 atoms, 96 k-points, spin-polarised): from 58 s (bands at 2 k-points) to 4.9 min (bands at 260 k-points) on 16 vCPUs (AMD EPYC), summing to 28 min.", "BoltzTraP2, band interpolation and Boltzmann transport (36 atoms, 28 bands, 564 irreducible k-points): 12 s on 4 vCPUs (AMD EPYC).", "Together these used 7.5 vCPU-hours."]}}